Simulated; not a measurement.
{"formula": "TlCaO2Cl", "space_group": "P2_1/m", "property": "band gap", "method": {"name": "HSE06, without phonons or spin–orbit coupling, but for the values that name the coupling", "program": "dft", "known_error": "In our tests on 150 semiconductors to which it gave 1 to 4 eV, HSE06 missed the measured gap by 0.3 eV on average, and was up to about 1 eV too narrow in ionic ones."}, "notes": ["HSE06's band edges were sought on its k-mesh, at points where the ground state's bands lie at or near their edges, and where its own levels pointed to a narrower gap. So a place that symmetry doesn't fix is usually taken from those bands, and is only rough.", "The change that spin–orbit coupling makes to the gap is from HSE06 made self-consistent with it.", "Coordinates of k are in the reciprocal axes of the conventional cell."], "values": {"band_gap_eV": 3.15, "gap_type": "indirect", "valence_top_at": "near k = (0, 0.44, 0)", "conduction_bottom_at": "Γ", "least_direct_gap_eV": 3.56, "least_direct_gap_at": "Γ", "band_gap_with_spin_orbit_eV": 3.16, "least_direct_gap_with_spin_orbit_eV": 3.57}, "structure": {"cell": {"a": 6.392, "b": 4.107, "c": 8.106, "beta": 93.32}, "sites": [["Tl", "2e", 0.0746, 0.25, 0.1482], ["Ca", "2e", 0.2062, 0.25, 0.6074], ["Cl", "2e", 0.4704, 0.25, 0.3103], ["O", "2e", 0.1031, 0.25, 0.8947], ["O", "2e", 0.9718, 0.25, 0.3813]], "relaxed_in": "r²SCAN", "starting_structure": "a calculated one from the Alexandria database"}, "ground_state": {"method": "r²SCAN", "program": "dft", "energy_above_hull_meV_per_atom": 55, "band_gap_eV": 2.27, "band_gap_with_spin_orbit_eV": 2.27, "magnetic_order": "none"}, "run_times": {"this_property": ["HSE06 single point with band energies, 2 runs (10 atoms): 8 s (18 k-points, bands at 1 k-point) and 24 s (48 k-points, bands at 6 k-points) on 16 vCPUs (Intel Xeon).", "HSE06+SOC single point with band energies (10 atoms, 18 k-points, bands at 1 k-point): 64 s on 16 vCPUs (Intel Xeon).", "Together these used 26 vCPU-minutes."]}}